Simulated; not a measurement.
{"material": "amorphous Al₀.₇Si₀.₃O₁.₆₅ on GaN", "family": "amorphous insulators on GaN and silicon carbide", "design": {"channel": "GaN", "host": "Al", "guest": "Si", "share": 0.3, "nitrogen": 0}, "what": "one periodic stack of amorphous Al₀.₇Si₀.₃O₁.₆₅ and GaN(0001), with two interfaces", "formula": "Al34Ga120H18N120O88Si14", "method": "Quenched from the melt with the learned potential PET-MAD, and partly relaxed in r²SCAN with the channel's inner planes held. The barriers use this stack's line-up, HSE06 edges for the channel, and dielectric-dependent PBE0 edges for the vibrating glass. The channel is two mirrored halves, whose backs are capped with hydrogen and face each other across a gap.", "check_against_measurements": {"summary": "Barriers for holes were compared with 18 photoemission values from three groups, mostly of simple oxides on GaN. A change of insulator within one group's values was 0.63 eV off, against 1.03 eV for predicting no change, but among the metal oxides alone it was hardly better than predicting no change. Barriers for electrons failed the same check (1.6 eV off, no better than no change), and oxynitrides, the interface's own dipole and the other properties are unchecked.", "properties": {"barrier for holes": {"bar": "missed, with an error in a change of 0.63 eV, where 0.5 was allowed and predicting no change gives 1.03", "least_change_taken_as_resolved": "0.65 eV"}}, "failed": {"barrier for electrons": "an error in a change of 1.63 eV, against a bar of 0.50 and 1.60 for predicting no change"}}, "known_limit": "Against 12 measured cases on GaN and SiC, ten of this method's conduction edges were within about 0.8 eV, as often high as low. MgO's was about 3 eV too low, and that of an oxide of Al and Ti 1.5 eV too high. So a change in the barrier for electrons between insulators was no better than predicting none.", "caveats": ["By our own rule, a cell is partly crystallised if its cations' strongest Bragg peak is over half a perfect crystal's. Glassy ones have 0.15 to 0.4 of it, and some lie between.", "The hybrid's gaps of these glasses can miss those of real films by about 2 eV either way. Silica's is 9.9 eV against a measured 8.9 (Afanas'ev and Stesmans, 2000), and MgO's barriers on GaN are 2.3 eV for holes and 0.1 for electrons, against a measured 1.2 and 2.8 (Supardan and colleagues, 2019)."], "against_photoemission": "This very pair wasn't compared. In the check's Al₂O₃ on GaN, the insulator's conduction edge over the channel's valence edge is 0.13 eV above the median of 3 series of measurements (whose values span 0.8 eV), and the barrier for holes is within 0.1 eV of the median of 2 series of measurements (whose values span 0.8 eV). This design may miss by another amount.", "quench_ps": 13.8, "partly_crystallised": false, "strongest_bragg_peak_of_the_cations": 0.262, "barriers_ev": {"electrons": 4.127, "holes": 0.584}, "r2scan_gap_at_one_k_point_ev": 0.838, "largest_force_left_ev_angstrom": 0.098, "structure_from_learned_potential": {"lattice_angstrom": [[9.567, 5.524, 0.0], [-9.567, 5.524, 0.0], [0.0, 0.0, 47.462]], "sites_fractional": [["Ga", 0.0097, 0.4954, 0.5905], ["Ga", 0.1673, 0.8319, 0.5883], ["Ga", 0.0036, 0.0022, 0.5886], ["Ga", 0.1689, 0.3306, 0.591], ["Ga", 0.3433, 0.673, 0.5926], ["Ga", 0.343, 0.1711, 0.5942], ["Ga", 0.4978, 0.5054, 0.5942], ["Ga", 0.6717, 0.8421, 0.5911], ["Ga", 0.4999, 0.9999, 0.5913], ["Ga", 0.6445, 0.3207, 0.593], ["Ga", 0.8335, 0.6641, 0.5854], ["Ga", 0.8392, 0.1692, 0.5908], ["N", 0.1733, 0.6683, 0.5776], ["N", 0.334, 0.0007, 0.5776], ["N", 0.1737, 0.1644, 0.5779], ["N", 0.3351, 0.5053, 0.5782], ["N", 0.5047, 0.8374, 0.577], ["N", 0.4981, 0.3458, 0.5765], ["N", 0.6694, 0.6716, 0.5789], ["N", 0.8381, 0.0013, 0.5761], ["N", 0.6682, 0.168, 0.5788], ["N", 0.8314, 0.4924, 0.5814], ["N", 0.9998, 0.832, 0.5761], ["N", 0.0041, 0.3333, 0.5761], ["Ga", 0.1687, 0.6668, 0.5363], ["Ga", 0.3344, 0.0017, 0.5366], ["Ga", 0.1691, 0.1673, 0.5367], ["Ga", 0.334, 0.501, 0.5372], ["Ga", 0.5, 0.8338, 0.5364], ["Ga", 0.4991, 0.3352, 0.5365], ["Ga", 0.6644, 0.6667, 0.5365], ["Ga", 0.8335, 0.0001, 0.5358], ["Ga", 0.667, 0.1667, 0.5371], ["Ga", 0.8325, 0.4966, 0.5368], ["Ga", 0.0008, 0.8345, 0.5349], ["Ga", 0.0009, 0.3327, 0.5358], ["N", 0.0, 0.5, 0.523], ["N", 0.1667, 0.8333, 0.523], ["N", 0.0, 0.0, 0.523], ["N", 0.1667, 0.3333, 0.523], ["N", 0.3333, 0.6667, 0.523], ["N", 0.3333, 0.1667, 0.523], ["N", 0.5, 0.5, 0.523], ["N", 0.6667, 0.8333, 0.523], ["N", 0.5, 0.0, 0.523], ["N", 0.6667, 0.3333, 0.523], ["N", 0.8333, 0.6667, 0.523], ["N", 0.8333, 0.1667, 0.523], ["Ga", 0.0, 0.5, 0.4817], ["Ga", 0.1667, 0.8333, 0.4817], ["Ga", 0.0, 0.0, 0.4817], ["Ga", 0.1667, 0.3333, 0.4817], ["Ga", 0.3333, 0.6667, 0.4817], ["Ga", 0.3333, 0.1667, 0.4817], ["Ga", 0.5, 0.5, 0.4817], ["Ga", 0.6667, 0.8333, 0.4817], ["Ga", 0.5, 0.0, 0.4817], ["Ga", 0.6667, 0.3333, 0.4817], ["Ga", 0.8333, 0.6667, 0.4817], ["Ga", 0.8333, 0.1667, 0.4817], ["N", 0.1667, 0.6667, 0.4682], ["N", 0.3333, 1.0, 0.4682], ["N", 0.1667, 0.1667, 0.4682], ["N", 0.3333, 0.5, 0.4682], ["N", 0.5, 0.8333, 0.4682], ["N", 0.5, 0.3333, 0.4682], ["N", 0.6667, 0.6667, 0.4682], ["N", 0.8333, 1.0, 0.4682], ["N", 0.6667, 0.1667, 0.4682], ["N", 0.8333, 0.5, 0.4682], ["N", 0.0, 0.8333, 0.4682], ["N", 1.0, 0.3333, 0.4682], ["Ga", 0.1667, 0.6667, 0.427], ["Ga", 0.3333, 1.0, 0.427], ["Ga", 0.1667, 0.1667, 0.427], ["Ga", 0.3333, 0.5, 0.427], ["Ga", 0.5, 0.8333, 0.427], ["Ga", 0.5, 0.3333, 0.427], ["Ga", 0.6667, 0.6667, 0.427], ["Ga", 0.8333, 1.0, 0.427], ["Ga", 0.6667, 0.1667, 0.427], ["Ga", 0.8333, 0.5, 0.427], ["Ga", 0.0, 0.8333, 0.427], ["Ga", 1.0, 0.3333, 0.427], ["N", 0.0, 0.5, 0.4135], ["N", 0.1667, 0.8333, 0.4135], ["N", 0.0, 0.0, 0.4135], ["N", 0.1667, 0.3333, 0.4135], ["N", 0.3333, 0.6667, 0.4135], ["N", 0.3333, 0.1667, 0.4135], ["N", 0.5, 0.5, 0.4135], ["N", 0.6667, 0.8333, 0.4135], ["N", 0.5, 0.0, 0.4135], ["N", 0.6667, 0.3333, 0.4135], ["N", 0.8333, 0.6667, 0.4135], ["N", 0.8333, 0.1667, 0.4135], ["Ga", 0.0, 0.5, 0.3723], ["Ga", 0.1667, 0.8333, 0.3723], ["Ga", 0.0, 0.0, 0.3723], ["Ga", 0.1667, 0.3333, 0.3723], ["Ga", 0.3333, 0.6667, 0.3723], ["Ga", 0.3333, 0.1667, 0.3723], ["Ga", 0.5, 0.5, 0.3723], ["Ga", 0.6667, 0.8333, 0.3723], ["Ga", 0.5, 0.0, 0.3723], ["Ga", 0.6667, 0.3333, 0.3723], ["Ga", 0.8333, 0.6667, 0.3723], ["Ga", 0.8333, 0.1667, 0.3723], ["N", 0.1667, 0.6667, 0.3588], ["N", 0.3333, 1.0, 0.3588], ["N", 0.1667, 0.1667, 0.3588], ["N", 0.3333, 0.5, 0.3588], ["N", 0.5, 0.8333, 0.3588], ["N", 0.5, 0.3333, 0.3588], ["N", 0.6667, 0.6667, 0.3588], ["N", 0.8333, 1.0, 0.3588], ["N", 0.6667, 0.1667, 0.3588], ["N", 0.8333, 0.5, 0.3588], ["N", 0.0, 0.8333, 0.3588], ["N", 1.0, 0.3333, 0.3588], ["H", 0.3333, 1.0, 0.3373], ["H", 0.1667, 0.1667, 0.3373], ["H", 0.3333, 0.5, 0.3373], ["H", 0.5, 0.8333, 0.3373], ["H", 0.6667, 0.6667, 0.3373], ["H", 0.6667, 0.1667, 0.3373], ["H", 0.8333, 0.5, 0.3373], ["H", 0.0, 0.8333, 0.3373], ["H", 1.0, 0.3333, 0.3373], ["Ga", 0.0036, 0.5028, 0.9987], ["Ga", 0.1726, 0.8314, 0.0007], ["Ga", 0.004, 0.9964, 0.0018], ["Ga", 0.1628, 0.3283, 0.0021], ["Ga", 0.3312, 0.6595, 0.0037], ["Ga", 0.3314, 0.1626, 0.0023], ["Ga", 0.4954, 0.4961, 0.0012], ["Ga", 0.6707, 0.8342, 0.9993], ["Ga", 0.5035, 0.0009, 0.0004], ["Ga", 0.6623, 0.3281, 0.9997], ["Ga", 0.8378, 0.6643, 0.9996], ["Ga", 0.8371, 0.1677, 0.0006], ["N", 0.1684, 0.666, 0.0148], ["N", 0.3371, 0.9989, 0.0143], ["N", 0.1658, 0.1637, 0.0148], ["N", 0.3326, 0.4949, 0.0156], ["N", 0.5018, 0.8304, 0.0127], ["N", 0.4993, 0.332, 0.0136], ["N", 0.6673, 0.6643, 0.0118], ["N", 0.8364, 0.9988, 0.0134], ["N", 0.6688, 0.167, 0.0141], ["N", 0.8308, 0.4949, 0.0122], ["N", 0.0035, 0.8283, 0.0142], ["N", 0.0005, 0.3366, 0.0139], ["Ga", 0.1661, 0.6665, 0.0554], ["Ga", 0.3339, 0.9994, 0.0552], ["Ga", 0.1664, 0.1663, 0.0556], ["Ga", 0.3333, 0.499, 0.056], ["Ga", 0.5009, 0.8337, 0.0547], ["Ga", 0.5005, 0.3333, 0.055], ["Ga", 0.6671, 0.6666, 0.0542], ["Ga", 0.8338, 0.0001, 0.0548], ["Ga", 0.6671, 0.1671, 0.0549], ["Ga", 0.8332, 0.4991, 0.0541], ["Ga", 0.0006, 0.8323, 0.055], ["Ga", 0.9998, 0.3344, 0.0548], ["N", 0.0, 0.5, 0.0682], ["N", 0.1667, 0.8333, 0.0682], ["N", 0.0, 0.0, 0.0682], ["N", 0.1667, 0.3333, 0.0682], ["N", 0.3333, 0.6667, 0.0682], ["N", 0.3333, 0.1667, 0.0682], ["N", 0.5, 0.5, 0.0682], ["N", 0.6667, 0.8333, 0.0682], ["N", 0.5, 0.0, 0.0682], ["N", 0.6667, 0.3333, 0.0682], ["N", 0.8333, 0.6667, 0.0682], ["N", 0.8333, 0.1667, 0.0682], ["Ga", 0.0, 0.5, 0.1094], ["Ga", 0.1667, 0.8333, 0.1094], ["Ga", 0.0, 0.0, 0.1094], ["Ga", 0.1667, 0.3333, 0.1094], ["Ga", 0.3333, 0.6667, 0.1094], ["Ga", 0.3333, 0.1667, 0.1094], ["Ga", 0.5, 0.5, 0.1094], ["Ga", 0.6667, 0.8333, 0.1094], ["Ga", 0.5, 0.0, 0.1094], ["Ga", 0.6667, 0.3333, 0.1094], ["Ga", 0.8333, 0.6667, 0.1094], ["Ga", 0.8333, 0.1667, 0.1094], ["N", 0.1667, 0.6667, 0.1229], ["N", 0.3333, 1.0, 0.1229], ["N", 0.1667, 0.1667, 0.1229], ["N", 0.3333, 0.5, 0.1229], ["N", 0.5, 0.8333, 0.1229], ["N", 0.5, 0.3333, 0.1229], ["N", 0.6667, 0.6667, 0.1229], ["N", 0.8333, 1.0, 0.1229], ["N", 0.6667, 0.1667, 0.1229], ["N", 0.8333, 0.5, 0.1229], ["N", 0.0, 0.8333, 0.1229], ["N", 1.0, 0.3333, 0.1229], ["Ga", 0.1667, 0.6667, 0.1642], ["Ga", 0.3333, 1.0, 0.1642], ["Ga", 0.1667, 0.1667, 0.1642], ["Ga", 0.3333, 0.5, 0.1642], ["Ga", 0.5, 0.8333, 0.1642], ["Ga", 0.5, 0.3333, 0.1642], ["Ga", 0.6667, 0.6667, 0.1642], ["Ga", 0.8333, 1.0, 0.1642], ["Ga", 0.6667, 0.1667, 0.1642], ["Ga", 0.8333, 0.5, 0.1642], ["Ga", 0.0, 0.8333, 0.1642], ["Ga", 1.0, 0.3333, 0.1642], ["N", 0.0, 0.5, 0.1776], ["N", 0.1667, 0.8333, 0.1776], ["N", 0.0, 0.0, 0.1776], ["N", 0.1667, 0.3333, 0.1776], ["N", 0.3333, 0.6667, 0.1776], ["N", 0.3333, 0.1667, 0.1776], ["N", 0.5, 0.5, 0.1776], ["N", 0.6667, 0.8333, 0.1776], ["N", 0.5, 0.0, 0.1776], ["N", 0.6667, 0.3333, 0.1776], ["N", 0.8333, 0.6667, 0.1776], ["N", 0.8333, 0.1667, 0.1776], ["Ga", 0.0, 0.5, 0.2189], ["Ga", 0.1667, 0.8333, 0.2189], ["Ga", 0.0, 0.0, 0.2189], ["Ga", 0.1667, 0.3333, 0.2189], ["Ga", 0.3333, 0.6667, 0.2189], ["Ga", 0.3333, 0.1667, 0.2189], ["Ga", 0.5, 0.5, 0.2189], ["Ga", 0.6667, 0.8333, 0.2189], ["Ga", 0.5, 0.0, 0.2189], ["Ga", 0.6667, 0.3333, 0.2189], ["Ga", 0.8333, 0.6667, 0.2189], ["Ga", 0.8333, 0.1667, 0.2189], ["N", 0.1667, 0.6667, 0.2324], ["N", 0.3333, 1.0, 0.2324], ["N", 0.1667, 0.1667, 0.2324], ["N", 0.3333, 0.5, 0.2324], ["N", 0.5, 0.8333, 0.2324], ["N", 0.5, 0.3333, 0.2324], ["N", 0.6667, 0.6667, 0.2324], ["N", 0.8333, 1.0, 0.2324], ["N", 0.6667, 0.1667, 0.2324], ["N", 0.8333, 0.5, 0.2324], ["N", 0.0, 0.8333, 0.2324], ["N", 1.0, 0.3333, 0.2324], ["H", 0.3333, 1.0, 0.2539], ["H", 0.1667, 0.1667, 0.2539], ["H", 0.3333, 0.5, 0.2539], ["H", 0.5, 0.8333, 0.2539], ["H", 0.6667, 0.6667, 0.2539], ["H", 0.6667, 0.1667, 0.2539], ["H", 0.8333, 0.5, 0.2539], ["H", 0.0, 0.8333, 0.2539], ["H", 1.0, 0.3333, 0.2539], ["Al", 0.416, 0.6206, 0.8044], ["Si", 0.1597, 0.3194, 0.7951], ["Al", 0.1826, 0.9958, 0.9468], ["O", 0.327, 0.1919, 0.816], ["Al", 0.4196, 0.0941, 0.6462], ["O", 0.961, 0.4883, 0.7603], ["O", 0.5253, 0.5864, 0.7295], ["O", 0.5416, 0.1107, 0.7243], ["O", 0.259, 0.8777, 0.7882], ["O", 0.2595, 0.7351, 0.8734], ["O", 0.8322, 0.1802, 0.9628], ["O", 0.8861, 0.1726, 0.6268], ["O", 0.6742, 0.2636, 0.77], ["Al", 0.7928, 0.4794, 0.6822], ["Al", 0.1044, 0.764, 0.6969], ["Al", 0.3827, 0.2573, 0.8781], ["Al", 0.7104, 0.6376, 0.7982], ["O", 0.0015, 0.4975, 0.878], ["O", 0.4109, 0.7144, 0.6306], ["O", 0.0213, 0.7401, 0.867], ["Si", 0.2977, 0.4685, 0.9507], ["O", 0.2455, 0.0429, 0.6316], ["Al", 0.3303, 0.049, 0.7147], ["O", 0.4677, 0.4151, 0.8552], ["Al", 0.4627, 0.3051, 0.9463], ["O", 0.1022, 0.6883, 0.9168], ["O", 0.1013, 0.4267, 0.7954], ["O", 0.8354, 0.3109, 0.922], ["Al", 0.1326, 0.0949, 0.8342], ["O", 0.5616, 0.7517, 0.6718], ["O", 0.4249, 0.7772, 0.9255], ["O", 0.692, 0.9007, 0.6288], ["O", 0.1652, 0.3345, 0.9637], ["O", 0.0645, 0.8749, 0.6751], ["Al", 0.4365, 0.647, 0.9033], ["Al", 0.877, 0.171, 0.9243], ["Si", 0.9337, 0.1875, 0.6963], ["O", 0.538, 0.9842, 0.8555], ["O", 0.4344, 0.1414, 0.8676], ["O", 0.5762, 0.6133, 0.9029], ["O", 0.8493, 0.4008, 0.8107], ["O", 0.9786, 0.9591, 0.6294], ["Al", 0.2306, 0.7116, 0.9428], ["O", 0.2278, 0.8705, 0.7204], ["O", 0.1567, 0.6851, 0.6711], ["O", 0.7303, 0.541, 0.7438], ["O", 0.0864, 0.7767, 0.6262], ["O", 0.8543, 0.6856, 0.9603], ["Al", 0.8611, 0.023, 0.6423], ["O", 0.403, 0.0929, 0.6811], ["O", 0.9414, 0.6041, 0.7065], ["O", 0.6233, 0.4381, 0.8029], ["O", 0.7817, 0.77, 0.715], ["Al", 0.6855, 0.1863, 0.9448], ["Si", 0.1174, 0.1464, 0.7394], ["O", 0.0176, 0.9698, 0.9634], ["O", 0.4709, 0.9778, 0.6302], ["O", 0.5694, 0.6299, 0.8196], ["O", 0.071, 0.643, 0.8062], ["O", 0.6648, 0.5224, 0.6893], ["O", 0.8788, 0.7254, 0.813], ["O", 0.1878, 0.3206, 0.6276], ["O", 0.0299, 0.5673, 0.9623], ["O", 0.588, 0.1989, 0.822], ["Si", 0.9973, 0.4903, 0.793], ["O", 0.3069, 0.5142, 0.6683], ["O", 0.9874, 0.0045, 0.7513], ["O", 0.214, 0.8537, 0.9614], ["O", 0.2048, 0.1762, 0.8687], ["Si", 0.6888, 0.3254, 0.8014], ["Al", 0.9154, 0.7839, 0.8484], ["Al", 0.4447, 0.3702, 0.8186], ["Si", 0.6551, 0.147, 0.6975], ["O", 0.6104, 0.0072, 0.6778], ["O", 0.4025, 0.1257, 0.7641], ["Al", 0.8556, 0.8454, 0.9468], ["O", 0.5436, 0.0149, 0.9625], ["Si", 0.4482, 0.6132, 0.6521], ["O", 0.8593, 0.0212, 0.68], ["O", 0.6901, 0.0532, 0.9201], ["O", 0.6178, 0.2975, 0.96], ["O", 0.8071, 0.5313, 0.9102], ["Al", 0.4128, 0.8091, 0.854], ["O", 0.5035, 0.2307, 0.6215], ["O", 0.7041, 0.2958, 0.6828], ["O", 0.1775, 0.2591, 0.7656], ["O", 0.0819, 0.204, 0.8184], ["O", 0.519, 0.5478, 0.6319], ["O", 0.7457, 0.6685, 0.8625], ["O", 0.9803, 0.1154, 0.9111], ["Al", 0.1449, 0.4059, 0.6523], ["O", 0.885, 0.5515, 0.6504], ["O", 0.0837, 0.5186, 0.6281], ["Al", 0.9062, 0.5863, 0.7429], ["Si", 0.5689, 0.1439, 0.8552], ["O", 0.3305, 0.4343, 0.8047], ["Al", 0.5843, 0.9079, 0.9402], ["O", 0.0549, 0.21, 0.717], ["Al", 0.5635, 0.6027, 0.8587], ["O", 0.1166, 0.9634, 0.8082], ["Al", 0.7489, 0.6506, 0.8992], ["O", 0.4245, 0.6992, 0.7715], ["Al", 0.0639, 0.0467, 0.8904], ["Al", 0.2892, 0.0516, 0.7926], ["O", 0.4402, 0.4548, 0.962], ["Al", 0.8701, 0.8317, 0.7494], ["O", 0.4677, 0.6906, 0.8673], ["Al", 0.8326, 0.3963, 0.8905], ["O", 0.8001, 0.1734, 0.7128], ["O", 0.1595, 0.9976, 0.9124], ["O", 0.2984, 0.6126, 0.9652], ["O", 0.3223, 0.152, 0.9631], ["O", 0.9721, 0.7527, 0.7602], ["Al", 0.9372, 0.6103, 0.9372], ["O", 0.9872, 0.962, 0.8568], ["O", 0.297, 0.4975, 0.9182], ["Si", 0.6646, 0.5913, 0.7186], ["O", 0.7073, 0.2642, 0.8708], ["Si", 0.5435, 0.1176, 0.7592], ["Si", 0.0503, 0.6275, 0.6458], ["Si", 0.0952, 0.9207, 0.6435], ["Al", 0.5422, 0.8857, 0.649], ["Al", 0.6976, 0.8697, 0.6976], ["O", 0.3857, 0.75, 0.819], ["O", 0.6961, 0.849, 0.9591], ["O", 0.2374, 0.1307, 0.7245], ["Al", 0.0606, 0.7882, 0.7945], ["O", 0.0028, 0.3108, 0.6738], ["O", 0.8632, 0.8138, 0.9125], ["O", 0.4433, 0.3096, 0.9119], ["O", 0.6297, 0.8831, 0.7288], ["Si", 0.0975, 0.6649, 0.8804], ["Al", 0.3896, 0.8336, 0.7858], ["O", 0.7126, 0.7513, 0.7712], ["O", 0.5349, 0.9859, 0.7749], ["Al", 0.5659, 0.7364, 0.7489]]}, "structure_after_r2scan": {"lattice_angstrom": [[9.567, 5.524, 0.0], [-9.567, 5.524, 0.0], [0.0, 0.0, 47.462]], "sites_fractional": [["Ga", 0.0075, 0.4958, 0.5907], ["Ga", 0.1654, 0.8328, 0.5889], ["Ga", 0.0011, 0.0027, 0.589], ["Ga", 0.1669, 0.3311, 0.5914], ["Ga", 0.3406, 0.6727, 0.5926], ["Ga", 0.3403, 0.17, 0.5939], ["Ga", 0.4964, 0.5061, 0.5941], ["Ga", 0.6696, 0.8428, 0.5912], ["Ga", 0.4967, 0.9992, 0.5912], ["Ga", 0.6417, 0.3196, 0.5932], ["Ga", 0.8332, 0.665, 0.5864], ["Ga", 0.8372, 0.1697, 0.5906], ["N", 0.1711, 0.6691, 0.5778], ["N", 0.3318, 0.0004, 0.5773], ["N", 0.1714, 0.1649, 0.578], ["N", 0.3333, 0.5052, 0.5782], ["N", 0.5026, 0.8371, 0.577], ["N", 0.4968, 0.346, 0.5766], ["N", 0.6687, 0.6722, 0.5791], ["N", 0.8364, 0.0017, 0.5761], ["N", 0.6654, 0.1674, 0.5787], ["N", 0.8297, 0.4927, 0.5811], ["N", 0.9986, 0.8333, 0.5762], ["N", 0.0028, 0.3341, 0.5761], ["Ga", 0.1686, 0.667, 0.5366], ["Ga", 0.3339, 0.0013, 0.5366], ["Ga", 0.1688, 0.1673, 0.537], ["Ga", 0.3336, 0.5009, 0.5374], ["Ga", 0.4999, 0.8338, 0.5365], ["Ga", 0.499, 0.3353, 0.5366], ["Ga", 0.6647, 0.6669, 0.5369], ["Ga", 0.8335, 0.0001, 0.5359], ["Ga", 0.6665, 0.1666, 0.5372], ["Ga", 0.8322, 0.4967, 0.5371], ["Ga", 0.0006, 0.8346, 0.5353], ["Ga", 0.0009, 0.333, 0.536], ["N", 0.0, 0.5, 0.523], ["N", 0.1667, 0.8333, 0.523], ["N", 0.0, 0.0, 0.523], ["N", 0.1667, 0.3333, 0.523], ["N", 0.3333, 0.6667, 0.523], ["N", 0.3333, 0.1667, 0.523], ["N", 0.5, 0.5, 0.523], ["N", 0.6667, 0.8333, 0.523], ["N", 0.5, 0.0, 0.523], ["N", 0.6667, 0.3333, 0.523], ["N", 0.8333, 0.6667, 0.523], ["N", 0.8333, 0.1667, 0.523], ["Ga", 0.0, 0.5, 0.4817], ["Ga", 0.1667, 0.8333, 0.4817], ["Ga", 0.0, 0.0, 0.4817], ["Ga", 0.1667, 0.3333, 0.4817], ["Ga", 0.3333, 0.6667, 0.4817], ["Ga", 0.3333, 0.1667, 0.4817], ["Ga", 0.5, 0.5, 0.4817], ["Ga", 0.6667, 0.8333, 0.4817], ["Ga", 0.5, 0.0, 0.4817], ["Ga", 0.6667, 0.3333, 0.4817], ["Ga", 0.8333, 0.6667, 0.4817], ["Ga", 0.8333, 0.1667, 0.4817], ["N", 0.1667, 0.6667, 0.4682], ["N", 0.3333, 1.0, 0.4682], ["N", 0.1667, 0.1667, 0.4682], ["N", 0.3333, 0.5, 0.4682], ["N", 0.5, 0.8333, 0.4682], ["N", 0.5, 0.3333, 0.4682], ["N", 0.6667, 0.6667, 0.4682], ["N", 0.8333, 1.0, 0.4682], ["N", 0.6667, 0.1667, 0.4682], ["N", 0.8333, 0.5, 0.4682], ["N", 0.0, 0.8333, 0.4682], ["N", 1.0, 0.3333, 0.4682], ["Ga", 0.1667, 0.6667, 0.427], ["Ga", 0.3333, 1.0, 0.427], ["Ga", 0.1667, 0.1667, 0.427], ["Ga", 0.3333, 0.5, 0.427], ["Ga", 0.5, 0.8333, 0.427], ["Ga", 0.5, 0.3333, 0.427], ["Ga", 0.6667, 0.6667, 0.427], ["Ga", 0.8333, 1.0, 0.427], ["Ga", 0.6667, 0.1667, 0.427], ["Ga", 0.8333, 0.5, 0.427], ["Ga", 0.0, 0.8333, 0.427], ["Ga", 1.0, 0.3333, 0.427], ["N", 0.0, 0.5, 0.4135], ["N", 0.1667, 0.8333, 0.4135], ["N", 0.0, 0.0, 0.4135], ["N", 0.1667, 0.3333, 0.4135], ["N", 0.3333, 0.6667, 0.4135], ["N", 0.3333, 0.1667, 0.4135], ["N", 0.5, 0.5, 0.4135], ["N", 0.6667, 0.8333, 0.4135], ["N", 0.5, 0.0, 0.4135], ["N", 0.6667, 0.3333, 0.4135], ["N", 0.8333, 0.6667, 0.4135], ["N", 0.8333, 0.1667, 0.4135], ["Ga", 0.0, 0.5, 0.3723], ["Ga", 0.1667, 0.8333, 0.3723], ["Ga", 0.0, 0.0, 0.3723], ["Ga", 0.1667, 0.3333, 0.3723], ["Ga", 0.3333, 0.6667, 0.3723], ["Ga", 0.3333, 0.1667, 0.3723], ["Ga", 0.5, 0.5, 0.3723], ["Ga", 0.6667, 0.8333, 0.3723], ["Ga", 0.5, 0.0, 0.3723], ["Ga", 0.6667, 0.3333, 0.3723], ["Ga", 0.8333, 0.6667, 0.3723], ["Ga", 0.8333, 0.1667, 0.3723], ["N", 0.1667, 0.6667, 0.3588], ["N", 0.3333, 1.0, 0.3588], ["N", 0.1667, 0.1667, 0.3588], ["N", 0.3333, 0.5, 0.3588], ["N", 0.5, 0.8333, 0.3588], ["N", 0.5, 0.3333, 0.3588], ["N", 0.6667, 0.6667, 0.3588], ["N", 0.8333, 1.0, 0.3588], ["N", 0.6667, 0.1667, 0.3588], ["N", 0.8333, 0.5, 0.3588], ["N", 0.0, 0.8333, 0.3588], ["N", 1.0, 0.3333, 0.3588], ["H", 0.3333, 1.0, 0.3373], ["H", 0.1667, 0.1667, 0.3373], ["H", 0.3333, 0.5, 0.3373], ["H", 0.5, 0.8333, 0.3373], ["H", 0.6667, 0.6667, 0.3373], ["H", 0.6667, 0.1667, 0.3373], ["H", 0.8333, 0.5, 0.3373], ["H", 0.0, 0.8333, 0.3373], ["H", 1.0, 0.3333, 0.3373], ["Ga", 0.9984, 0.4997, 0.9988], ["Ga", 0.171, 0.8298, 0.9999], ["Ga", 0.0024, 0.9957, 0.0013], ["Ga", 0.161, 0.328, 0.0016], ["Ga", 0.3281, 0.6591, 0.003], ["Ga", 0.3293, 0.1616, 0.0017], ["Ga", 0.4934, 0.4962, 0.0007], ["Ga", 0.6687, 0.8335, 0.9991], ["Ga", 0.5021, 0.0006, 1.0], ["Ga", 0.6601, 0.3275, 0.9993], ["Ga", 0.8365, 0.6633, 0.9991], ["Ga", 0.8353, 0.1673, 0.0002], ["N", 0.1656, 0.6648, 0.0146], ["N", 0.3354, 0.9981, 0.014], ["N", 0.1643, 0.1633, 0.0145], ["N", 0.3308, 0.4952, 0.0153], ["N", 0.4999, 0.8297, 0.0125], ["N", 0.4969, 0.3315, 0.0133], ["N", 0.6658, 0.6638, 0.0117], ["N", 0.8349, 0.9982, 0.0132], ["N", 0.667, 0.1667, 0.014], ["N", 0.827, 0.4939, 0.0127], ["N", 0.0027, 0.8278, 0.014], ["N", 0.9987, 0.335, 0.0139], ["Ga", 0.1657, 0.6666, 0.0551], ["Ga", 0.3336, 0.9993, 0.0549], ["Ga", 0.1662, 0.1664, 0.0553], ["Ga", 0.333, 0.4991, 0.0556], ["Ga", 0.5005, 0.8334, 0.0544], ["Ga", 0.5002, 0.3333, 0.0547], ["Ga", 0.667, 0.6665, 0.054], ["Ga", 0.8337, 0.0002, 0.0545], ["Ga", 0.6669, 0.1672, 0.0546], ["Ga", 0.8324, 0.499, 0.0541], ["Ga", 0.0006, 0.8322, 0.0547], ["Ga", 0.9996, 0.3342, 0.0547], ["N", 0.0, 0.5, 0.0682], ["N", 0.1667, 0.8333, 0.0682], ["N", 0.0, 0.0, 0.0682], ["N", 0.1667, 0.3333, 0.0682], ["N", 0.3333, 0.6667, 0.0682], ["N", 0.3333, 0.1667, 0.0682], ["N", 0.5, 0.5, 0.0682], ["N", 0.6667, 0.8333, 0.0682], ["N", 0.5, 0.0, 0.0682], ["N", 0.6667, 0.3333, 0.0682], ["N", 0.8333, 0.6667, 0.0682], ["N", 0.8333, 0.1667, 0.0682], ["Ga", 0.0, 0.5, 0.1094], ["Ga", 0.1667, 0.8333, 0.1094], ["Ga", 0.0, 0.0, 0.1094], ["Ga", 0.1667, 0.3333, 0.1094], ["Ga", 0.3333, 0.6667, 0.1094], ["Ga", 0.3333, 0.1667, 0.1094], ["Ga", 0.5, 0.5, 0.1094], ["Ga", 0.6667, 0.8333, 0.1094], ["Ga", 0.5, 0.0, 0.1094], ["Ga", 0.6667, 0.3333, 0.1094], ["Ga", 0.8333, 0.6667, 0.1094], ["Ga", 0.8333, 0.1667, 0.1094], ["N", 0.1667, 0.6667, 0.1229], ["N", 0.3333, 1.0, 0.1229], ["N", 0.1667, 0.1667, 0.1229], ["N", 0.3333, 0.5, 0.1229], ["N", 0.5, 0.8333, 0.1229], ["N", 0.5, 0.3333, 0.1229], ["N", 0.6667, 0.6667, 0.1229], ["N", 0.8333, 1.0, 0.1229], ["N", 0.6667, 0.1667, 0.1229], ["N", 0.8333, 0.5, 0.1229], ["N", 0.0, 0.8333, 0.1229], ["N", 1.0, 0.3333, 0.1229], ["Ga", 0.1667, 0.6667, 0.1642], ["Ga", 0.3333, 1.0, 0.1642], ["Ga", 0.1667, 0.1667, 0.1642], ["Ga", 0.3333, 0.5, 0.1642], ["Ga", 0.5, 0.8333, 0.1642], ["Ga", 0.5, 0.3333, 0.1642], ["Ga", 0.6667, 0.6667, 0.1642], ["Ga", 0.8333, 1.0, 0.1642], ["Ga", 0.6667, 0.1667, 0.1642], ["Ga", 0.8333, 0.5, 0.1642], ["Ga", 0.0, 0.8333, 0.1642], ["Ga", 1.0, 0.3333, 0.1642], ["N", 0.0, 0.5, 0.1776], ["N", 0.1667, 0.8333, 0.1776], ["N", 0.0, 0.0, 0.1776], ["N", 0.1667, 0.3333, 0.1776], ["N", 0.3333, 0.6667, 0.1776], ["N", 0.3333, 0.1667, 0.1776], ["N", 0.5, 0.5, 0.1776], ["N", 0.6667, 0.8333, 0.1776], ["N", 0.5, 0.0, 0.1776], ["N", 0.6667, 0.3333, 0.1776], ["N", 0.8333, 0.6667, 0.1776], ["N", 0.8333, 0.1667, 0.1776], ["Ga", 0.0, 0.5, 0.2189], ["Ga", 0.1667, 0.8333, 0.2189], ["Ga", 0.0, 0.0, 0.2189], ["Ga", 0.1667, 0.3333, 0.2189], ["Ga", 0.3333, 0.6667, 0.2189], ["Ga", 0.3333, 0.1667, 0.2189], ["Ga", 0.5, 0.5, 0.2189], ["Ga", 0.6667, 0.8333, 0.2189], ["Ga", 0.5, 0.0, 0.2189], ["Ga", 0.6667, 0.3333, 0.2189], ["Ga", 0.8333, 0.6667, 0.2189], ["Ga", 0.8333, 0.1667, 0.2189], ["N", 0.1667, 0.6667, 0.2324], ["N", 0.3333, 1.0, 0.2324], ["N", 0.1667, 0.1667, 0.2324], ["N", 0.3333, 0.5, 0.2324], ["N", 0.5, 0.8333, 0.2324], ["N", 0.5, 0.3333, 0.2324], ["N", 0.6667, 0.6667, 0.2324], ["N", 0.8333, 1.0, 0.2324], ["N", 0.6667, 0.1667, 0.2324], ["N", 0.8333, 0.5, 0.2324], ["N", 0.0, 0.8333, 0.2324], ["N", 1.0, 0.3333, 0.2324], ["H", 0.3333, 1.0, 0.2539], ["H", 0.1667, 0.1667, 0.2539], ["H", 0.3333, 0.5, 0.2539], ["H", 0.5, 0.8333, 0.2539], ["H", 0.6667, 0.6667, 0.2539], ["H", 0.6667, 0.1667, 0.2539], ["H", 0.8333, 0.5, 0.2539], ["H", 0.0, 0.8333, 0.2539], ["H", 1.0, 0.3333, 0.2539], ["Al", 0.4046, 0.6192, 0.8045], ["Si", 0.1478, 0.3167, 0.7953], ["Al", 0.179, 0.9943, 0.946], ["O", 0.3155, 0.1878, 0.8151], ["Al", 0.4117, 0.0915, 0.6465], ["O", 0.9453, 0.4837, 0.7594], ["O", 0.5115, 0.5843, 0.7276], ["O", 0.5289, 0.1092, 0.7236], ["O", 0.2446, 0.8734, 0.7876], ["O", 0.2537, 0.7337, 0.8738], ["O", 0.829, 0.1816, 0.9626], ["O", 0.8825, 0.1725, 0.6265], ["O", 0.6561, 0.2603, 0.7697], ["Al", 0.7802, 0.4802, 0.6815], ["Al", 0.0939, 0.7626, 0.6972], ["Al", 0.3746, 0.2564, 0.8777], ["Al", 0.6986, 0.6371, 0.7988], ["O", 0.9946, 0.4955, 0.8774], ["O", 0.4053, 0.7138, 0.6305], ["O", 0.0156, 0.7384, 0.8667], ["Si", 0.2934, 0.4698, 0.9502], ["O", 0.2369, 0.0364, 0.6306], ["Al", 0.3167, 0.0481, 0.7152], ["O", 0.4585, 0.4128, 0.8547], ["Al", 0.4575, 0.3045, 0.9458], ["O", 0.0974, 0.6829, 0.917], ["O", 0.087, 0.4217, 0.7942], ["O", 0.8302, 0.309, 0.9213], ["Al", 0.1226, 0.0921, 0.8338], ["O", 0.5566, 0.7539, 0.6714], ["O", 0.4225, 0.78, 0.9247], ["O", 0.6862, 0.9036, 0.6285], ["O", 0.1621, 0.3354, 0.9633], ["O", 0.0527, 0.8712, 0.6749], ["Al", 0.4302, 0.6456, 0.9026], ["Al", 0.8742, 0.1716, 0.9239], ["Si", 0.9221, 0.1881, 0.6966], ["O", 0.5298, 0.9831, 0.8551], ["O", 0.426, 0.1397, 0.868], ["O", 0.5667, 0.6085, 0.9026], ["O", 0.8357, 0.3961, 0.8098], ["O", 0.9714, 0.9582, 0.6294], ["Al", 0.2413, 0.7226, 0.9403], ["O", 0.2182, 0.8687, 0.7205], ["O", 0.1464, 0.684, 0.6713], ["O", 0.7116, 0.5269, 0.741], ["O", 0.0756, 0.7723, 0.6261], ["O", 0.8501, 0.6841, 0.96], ["Al", 0.8543, 0.0236, 0.6428], ["O", 0.3825, 0.0888, 0.6809], ["O", 0.929, 0.6028, 0.7057], ["O", 0.6111, 0.4374, 0.8024], ["O", 0.7708, 0.7657, 0.7146], ["Al", 0.6822, 0.1858, 0.9443], ["Si", 0.1019, 0.1433, 0.7396], ["O", 0.0147, 0.9676, 0.9631], ["O", 0.4602, 0.9735, 0.6297], ["O", 0.5591, 0.6311, 0.8197], ["O", 0.0568, 0.6382, 0.8053], ["O", 0.6533, 0.5274, 0.6866], ["O", 0.8672, 0.7241, 0.8131], ["O", 0.1799, 0.3183, 0.628], ["O", 0.0103, 0.5524, 0.9627], ["O", 0.5761, 0.1985, 0.8221], ["Si", 0.9832, 0.4857, 0.7921], ["O", 0.3008, 0.5143, 0.6682], ["O", 0.969, 0.0008, 0.7505], ["O", 0.2136, 0.8531, 0.9607], ["O", 0.1975, 0.1756, 0.8683], ["Si", 0.6749, 0.3231, 0.8011], ["Al", 0.9072, 0.7811, 0.8486], ["Al", 0.4318, 0.3658, 0.8182], ["Si", 0.6434, 0.1486, 0.6971], ["O", 0.5988, 0.0133, 0.6765], ["O", 0.384, 0.1179, 0.7623], ["Al", 0.8525, 0.8432, 0.9464], ["O", 0.5414, 0.0138, 0.9621], ["Si", 0.4423, 0.6133, 0.6522], ["O", 0.848, 0.0209, 0.6805], ["O", 0.6883, 0.0519, 0.9198], ["O", 0.6129, 0.296, 0.9597], ["O", 0.8018, 0.53, 0.91], ["Al", 0.4055, 0.8082, 0.8538], ["O", 0.4983, 0.2273, 0.6214], ["O", 0.6893, 0.2967, 0.6822], ["O", 0.1652, 0.2539, 0.7659], ["O", 0.0714, 0.2026, 0.8188], ["O", 0.5125, 0.5484, 0.6316], ["O", 0.7372, 0.6638, 0.8625], ["O", 0.9787, 0.1171, 0.9111], ["Al", 0.1384, 0.4041, 0.6529], ["O", 0.8741, 0.5469, 0.6495], ["O", 0.0775, 0.5178, 0.6283], ["Al", 0.8888, 0.5799, 0.7421], ["Si", 0.5602, 0.1427, 0.8551], ["O", 0.3192, 0.4325, 0.8046], ["Al", 0.5839, 0.908, 0.9399], ["O", 0.0417, 0.212, 0.7177], ["Al", 0.5556, 0.6004, 0.8584], ["O", 0.1021, 0.9608, 0.8072], ["Al", 0.7399, 0.6468, 0.8993], ["O", 0.4108, 0.695, 0.7713], ["Al", 0.0589, 0.0464, 0.8901], ["Al", 0.2741, 0.0471, 0.7916], ["O", 0.4359, 0.4552, 0.9616], ["Al", 0.8554, 0.8272, 0.7493], ["O", 0.4615, 0.6903, 0.8668], ["Al", 0.8261, 0.3943, 0.89], ["O", 0.7878, 0.1751, 0.7124], ["O", 0.151, 0.9919, 0.9118], ["O", 0.2947, 0.6148, 0.9644], ["O", 0.3183, 0.1505, 0.9626], ["O", 0.9535, 0.7451, 0.7599], ["Al", 0.9313, 0.6037, 0.9373], ["O", 0.9795, 0.9592, 0.8569], ["O", 0.2896, 0.4991, 0.9178], ["Si", 0.6497, 0.5862, 0.717], ["O", 0.6994, 0.2623, 0.8706], ["Si", 0.528, 0.1137, 0.7585], ["Si", 0.0403, 0.624, 0.6461], ["Si", 0.087, 0.9178, 0.6435], ["Al", 0.5357, 0.8867, 0.649], ["Al", 0.6903, 0.8642, 0.698], ["O", 0.3734, 0.7484, 0.8189], ["O", 0.6932, 0.8482, 0.959], ["O", 0.2189, 0.1264, 0.7238], ["Al", 0.0466, 0.7839, 0.794], ["O", 0.993, 0.3094, 0.6737], ["O", 0.8517, 0.8112, 0.912], ["O", 0.4323, 0.3081, 0.9117], ["O", 0.6161, 0.8782, 0.7281], ["Si", 0.0906, 0.6624, 0.8803], ["Al", 0.3757, 0.8302, 0.7855], ["O", 0.6964, 0.7418, 0.7704], ["O", 0.5201, 0.9824, 0.7742], ["Al", 0.5497, 0.7306, 0.7482]]}, "definitions": "The barrier for holes is the channel's valence edge less the insulator's, and that for electrons is the insulator's conduction edge less the channel's. By our own rule, the glass's valence edge passes over one filled level for every 20 anions, which in oxides usually puts it 0.2 to 0.7 eV under the highest, and with nitrogen can put it further. Its conduction edge passes over up to as many empty levels that are spread over fewer than ten atoms.", "run_times": ["r²SCAN and HSE06 on the channel's crystal (4 atoms): 11 s on 16 vCPUs (Intel Xeon).", "melt, quench and vibrations of the glass with PET-MAD, 6 runs (122 atoms): 1,939 to 2,261 s each on 4 vCPUs (AMD EPYC, Intel Xeon).", "r²SCAN relaxation of the glass in the DFT code, 6 runs (122 atoms): 97 to 336 s each on 16 vCPUs (AMD EPYC, Intel Xeon).", "levels of the glass in the DFT code, once with HSE06 and twice with dielectric-dependent PBE0, 6 runs (122 atoms): 254 to 381 s each on 16 vCPUs (Intel Xeon).", "melt and quench of the insulator on the channel with PET-MAD, 10 runs (304 atoms): 1,506 to 1,748 s each on 16 vCPUs (AMD EPYC).", "r²SCAN relaxation of the stack in the DFT code, 10 runs (394 atoms): 277 to 868 s each on 16 vCPUs (AMD EPYC, Intel Xeon)."]}